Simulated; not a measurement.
{"formula": "Nb2WSe6", "space_group": "C2/m", "property": "Bader charges", "method": {"name": "r²SCAN+rVV10, with Bader's analysis of the density", "program": "our DFT code", "known_error": "In our tests on over 100 crystals, our DFT code's and VASP's mean charges of an element differed by 0.01 e in the median, and by about 0.3 e at most, in perchlorates, where our DFT code's match a calculation with all the electrons."}, "notes": ["Sites are numbered by element in the order of the structure's list, and are given only where an element's atoms differ by 0.05 e or more.", "A Bader charge is not an oxidation state: in a salt it's usually smaller, and in an alloy it also counts how the atoms share the space.", "Our own script averages the atoms' charges, and gives any maximum of the density on a bond between two like atoms of a non-metal or metalloid to those atoms.", "Electrons between the atoms, as in an electride, count as an atom's unless the density has a maximum there.", "The values leave out spin–orbit coupling."], "structure": {"cell": {"a": 16.404, "b": 3.44, "c": 7.515, "beta": 111.19}, "sites": [["Nb", "4i", 0.3529, 0, 0.7094], ["W", "2a", 0, 0, 0], ["Se", "4i", 0.1678, 0, 0.0619], ["Se", "4i", 0.1731, 0, 0.5689], ["Se", "4i", 0.4895, 0, 0.2483]], "relaxed_in": "r²SCAN+rVV10", "starting_structure": "a calculated one from the Alexandria database"}, "values": {"mean_charges_e": {"Nb": 1.61, "W": 0.97, "Se": -0.7}, "charges_of_unlike_sites_e": {"Se1": -0.68, "Se2": -0.77, "Se3": -0.65}, "mean_basin_volumes_Å3": {"Nb": 12.9, "W": 15.3, "Se": 26.1}}, "ground_state": {"method": "r²SCAN+rVV10", "program": "our DFT code", "energy_above_hull_meV_per_atom": 88, "magnetic_order": "none"}, "run_times": {"this_property": ["Our DFT code, r²SCAN+rVV10 single point with Bader charges (9 atoms, 450 k-points): 9 s on 16 vCPUs (AMD EPYC)."]}}